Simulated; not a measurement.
{"formula": "Bi3AsS6", "space_group": "P2_1/m", "property": "dielectric response", "method": {"name": "r²SCAN perturbation theory for the field, and r²SCAN+rVV10 finite displacements for the vibrations, at 0 K", "program": "dft", "known_error": "In our tests of r²SCAN on salts of Pb or Bi, without spin–orbit coupling, the electronic permittivity was typically 26% too low where it was over 10 (6 crystals)."}, "notes": ["The indices and the reflectance, at normal incidence, hold well below the gap and above the vibrations, and the polarisability is by Clausius and Mossotti's relation. A single permittivity is a mean over directions, and the single index and the reflectance follow from the mean electronic permittivity. The principal indices are listed lowest first, and the birefringence is their spread.", "Tensors have x along a and y in the plane of a and b, and a Born tensor is that of the atom at its site's listed position, with a row for each direction of the field. An element's sites are numbered in the structure's order.", "The listed frequencies are harmonic, at Γ and transverse, with each degenerate set given once, and a negative one is imaginary. Stability away from Γ wasn't calculated.", "The remaining notes are on the crystal's structure and ground state.", "The ground state's two gaps alone don't show whether spin–orbit coupling has inverted the bands.", "Without spin–orbit coupling, the gap in r²SCAN+rVV10 of a compound of Pb, Bi or Po can be far wider than the real one, as it is in PbTe and Bi₂Te₃."], "caution": "Some of these results are doubtful; see the notes after them.", "values": {"static_permittivity": null, "electronic_permittivity": 11.2, "ionic_permittivity": null, "refractive_index": 3.35, "principal_refractive_indices": [2.896, 3.427, 3.687], "birefringence": 0.791, "reflectance_below_the_gap": 0.292, "electronic_polarisability_Å3_per_formula_unit": 47.5, "static_permittivity_tensor": null, "electronic_permittivity_tensor": [[11.1, 0, 1.34], [0, 13.6, 0], [1.34, 0, 9.06]], "born_charges_e": [{"site": "Bi1", "mean": 4.18, "tensor": [[4.72, 0, 1.11], [0, 4.66, 0], [1.12, 0, 3.17]]}, {"site": "Bi2", "mean": 4.98, "tensor": [[3.63, 0, -0.23], [0, 5.73, 0], [0.27, 0, 5.57]]}, {"site": "Bi3", "mean": 4.88, "tensor": [[6.08, 0, 1.85], [0, 5.54, 0], [0.9, 0, 3.01]]}, {"site": "As", "mean": 3.67, "tensor": [[3.19, 0, -0.64], [0, 6.83, 0], [0.47, 0, 0.98]]}, {"site": "S1", "mean": -3.16, "tensor": [[-1.53, 0, -1.05], [0, -6.69, 0], [-0.69, 0, -1.25]]}, {"site": "S2", "mean": -2.73, "tensor": [[-3.18, 0, -0.8], [0, -3.25, 0], [-1.11, 0, -1.75]]}, {"site": "S3", "mean": -3.45, "tensor": [[-2.82, 0, -0.62], [0, -4.46, 0], [-1.0, 0, -3.06]]}, {"site": "S4", "mean": -3.44, "tensor": [[-3.49, 0, -0.27], [0, -2.66, 0], [0.69, 0, -4.17]]}, {"site": "S5", "mean": -2.19, "tensor": [[-3.18, 0, 0.4], [0, -2.48, 0], [-0.75, 0, -0.9]]}, {"site": "S6", "mean": -2.74, "tensor": [[-3.42, 0, 0.25], [0, -3.22, 0], [0.11, 0, -1.59]]}], "infrared_active_frequencies_cm-1": [-66, 7, 30, 36, 45, 59, 71, 78, 95, 104, 129, 145, 150, 165, 181, 195, 210, 213, 214, 222, 233, 248, 251, 272, 277, 289, 360], "permittivity_that_each_adds": null, "other_optical_frequencies_cm-1": [-43, 31, 40, 41, 46, 52, 55, 59, 84, 91, 97, 108, 113, 131, 134, 151, 183, 185, 204, 207, 215, 219, 224, 243, 254, 269, 271, 281, 285, 356], "highest_polar_longitudinal_frequency_cm-1": 366}, "structure": {"cell": {"a": 11.838, "b": 3.875, "c": 11.789, "beta": 108.04}, "sites": [["Bi", "2e", 0.0411, 0.25, 0.3344], ["Bi", "2e", 0.4315, 0.25, 0.8499], ["Bi", "2e", 0.6553, 0.25, 0.5718], ["As", "2e", 0.8092, 0.25, 0.0406], ["S", "2e", 0.0577, 0.25, 0.8986], ["S", "2e", 0.2282, 0.25, 0.2622], ["S", "2e", 0.3945, 0.25, 0.0667], ["S", "2e", 0.4352, 0.25, 0.6079], ["S", "2e", 0.7528, 0.25, 0.2061], ["S", "2e", 0.8723, 0.25, 0.5096]], "relaxed_in": "r²SCAN+rVV10", "starting_structure": "a calculated one from the Alexandria database"}, "ground_state": {"method": "r²SCAN+rVV10", "program": "dft", "energy_above_hull_meV_per_atom": 71, "magnetic_order": "none"}, "notes_on_the_results": {"notes": ["Light that passes straight through the layers has indices of 2.906 and 3.687, which differ by 0.782. The least direct gap is only 0.81 eV in r²SCAN+rVV10, whose gaps are usually too narrow, and spin–orbit coupling is left out, so the electronic permittivity and the figures that follow from it may be far off.", "The static permittivity is too unsure to count as a result. A vibration at Γ is imaginary, at 66i cm⁻¹, so in r²SCAN+rVV10 the crystal would distort, unless zero-point motion or heat holds it. The ions' response holds only at a minimum. Moving the atoms along the vibration at 66i cm⁻¹ would lower the space group to P2_1. From the electrons and the real vibrations alone, the static permittivity would be 119 along b, and from 22.5 to 37.7 in the plane of a and c, with a mean of 59.9. That leaves out a polar vibration that came out imaginary or at zero, so a real crystal's value may be far higher for a field along that vibration's dipole.", "The lowest optical vibration's kinetic energy is 60% As and 39% S, and the highest one's 74% S and 26% As.", "By site, the lowest vibration's kinetic energy is 60% As, 26% S1 and 12% S3.", "Spin–orbit coupling may invert the bands, and these values, which leave it out, could then be far off.", "The structure's symmetry forbids piezoelectricity."]}, "run_times": {"this_property": ["r²SCAN+rVV10 finite-difference Γ-point phonons with their ground state (20 atoms, 48 k-points): 4.5 min on 16 vCPUs (AMD EPYC).", "r²SCAN DFPT permittivity and Born charges with their ground state (20 atoms, 48 k-points, 144-point k-mesh for the density and further k-points of its own for the field's response): 2.7 min on 16 vCPUs (AMD EPYC).", "Together these used 1.9 vCPU-hours."]}}